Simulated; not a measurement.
{"material": "amorphous Ti₀.₉Al₀.₁O₁.₉₅ on Ga₂AsSb", "family": "amorphous insulators on silicon, germanium and other cubic channels", "design": {"channel": "Ga2AsSb", "host": "Ti", "guest": "Al", "share": 0.1, "nitrogen": 0}, "what": "one periodic stack of amorphous Ti₀.₉Al₀.₁O₁.₉₅ and Ga₂AsSb(001), with two interfaces", "formula": "Al6Ga48Ti49As20O119Sb20", "method": "A stack is periodic, with two abrupt interfaces on Ga₂AsSb(001), and has no native oxide, interlayer, hydrogen or fixed charge. Both of the channel's faces end in Ga. The insulator has just enough extra anions to take the electrons of the faces' cut bonds. The channel is an unstrained, ordered cell of eight atoms, and not a random alloy. The insulator was melted and quenched between the faces by the learned potential PET-MAD, with every mass set to 25 u, under restraints that keep the channel whole, its back bonds free of anions, the anions apart and the film unpolarised. Then r²SCAN relaxed it for up to about eight steps at one k-point, with the channel's inner planes held, and lined up the two sides by the potentials at their atoms. The insulator's edges are medians over 6 cells of the glass alone, which PET-MAD quenched and r²SCAN relaxed. They are from PBE0 with 1/ε∞ of exact exchange, in one snapshot of PET-MAD's zero-point and 300 K vibrations. The channel's edges are HSE06's at r²SCAN's lattice, with the valence edge raised as spin–orbit coupling raises r²SCAN's. The code is our DFT code, but for the channel's lattice and spin–orbit shift and the glass's ε∞, which are VASP's.", "check_against_measurements": {"summary": "This method failed its check, against internal photoemission from one group on 12 channels and photoemission from seven groups on silicon. Between channels, a change in the insulator's conduction edge over the channel's valence edge was 0.68 eV off (root mean square), where 0.5 was allowed and predicting no change gives 0.70. A change of insulator was 0.69 eV off for electrons, against 0.64, and 0.87 for holes, against 0.92. Without silica, both were about twice as far off as predicting no change. Against internal photoemission, the conduction edges of insulators other than silica lay 0.5 eV too low on silicon, on average, and 0.5 eV too high on germanium. Barriers for holes were 0.7 eV too high on average, and Al₂O₃'s and HfO₂'s on silicon 0.9 to 2.3 eV too high. Nine of the alloy channels weren't compared, SiGe among them. The channel's gap, which the barrier for electrons subtracts, is unchecked, as are the density, the permittivity and the bonds.", "properties": {}}, "caveats": ["The potential feels no long-range field, and it sets where the ions near the interface end up, and so the interface's dipole. Melting eight pairs again in r²SCAN moved their mean barriers by up to 0.7 eV, and the standard errors leave that out.", "A stack has a gap if r²SCAN gives it over 0.3 eV at its one k-point. The others are averaged in, and the mean is unsound if they are the majority.", "By our own rule, a cell is partly crystallised if its cations' strongest Bragg peak is over half a perfect crystal's. Glassy ones have 0.15 to 0.4 of it, and some lie between.", "The hybrid's gaps of these glasses can miss those of real films by about 2 eV either way. Silica's is 9.9 eV against a measured 8.9 (Afanas'ev and Stesmans, 2000)."], "this_stack": {"electron_barrier_ev": 1.258, "hole_barrier_ev": 3.092, "r2scan_gap_at_one_k_point_ev": 1.226}, "mean_of_all_stacks": {"electron_barrier_ev": 1.006, "hole_barrier_ev": 3.342, "percent_with_a_gap": 100.0}, "partly_crystallised": false, "strongest_bragg_peak_of_the_cations": 0.169, "mean_atom_of_the_channel_faces": {"bonds_to_insulator_anions": 2.062, "bonds_to_insulator_cations": 0.312, "bonds_along_the_face": 0.0, "share_with_under_four_bonds": 0.0}, "largest_force_left_ev_angstrom": 0.082, "quench_ps": 14.4, "structure_from_learned_potential": {"lattice_angstrom": [[11.814, 0.0, 0.0], [0.0, 11.814, 0.0], [0.0, 0.0, 32.732]], "sites_fractional": [["Ga", 0.0023, 0.9967, 0.4387], ["Ga", 0.2052, 0.235, 0.4459], ["Ga", 0.9797, 0.4754, 0.4477], ["Ga", 0.2652, 0.7762, 0.4492], ["Ga", 0.4681, 0.9689, 0.4579], ["Ga", 0.7508, 0.2894, 0.4534], ["Ga", 0.5185, 0.4942, 0.4622], ["Ga", 0.7677, 0.8054, 0.4491], ["As", 0.1098, 0.3717, 0.4014], ["Sb", 0.3746, 0.1276, 0.4111], ["As", 0.1329, 0.8761, 0.4017], ["Sb", 0.3774, 0.6136, 0.4124], ["As", 0.6243, 0.3877, 0.4067], ["Sb", 0.8594, 0.1362, 0.4062], ["As", 0.6137, 0.8825, 0.4075], ["Sb", 0.8722, 0.6366, 0.4096], ["Ga", 0.0003, 0.2433, 0.3587], ["Ga", 0.2471, 0.007, 0.3606], ["Ga", 0.0102, 0.7489, 0.361], ["Ga", 0.2411, 0.5011, 0.3623], ["Ga", 0.5095, 0.2521, 0.3633], ["Ga", 0.7347, 0.0016, 0.3614], ["Ga", 0.5056, 0.7419, 0.3636], ["Ga", 0.7441, 0.5072, 0.3619], ["As", 0.125, 0.125, 0.3158], ["Sb", 0.375, 0.375, 0.3158], ["As", 0.125, 0.625, 0.3158], ["Sb", 0.375, 0.875, 0.3158], ["As", 0.625, 0.125, 0.3158], ["Sb", 0.875, 0.375, 0.3158], ["As", 0.625, 0.625, 0.3158], ["Sb", 0.875, 0.875, 0.3158], ["Ga", 0.0087, 0.0, 0.2707], ["Ga", 0.2413, 0.25, 0.2707], ["Ga", 0.0087, 0.5, 0.2707], ["Ga", 0.2413, 0.75, 0.2707], ["Ga", 0.5087, 0.0, 0.2707], ["Ga", 0.7413, 0.25, 0.2707], ["Ga", 0.5087, 0.5, 0.2707], ["Ga", 0.7413, 0.75, 0.2707], ["As", 0.125, 0.375, 0.2256], ["Sb", 0.375, 0.125, 0.2256], ["As", 0.125, 0.875, 0.2256], ["Sb", 0.375, 0.625, 0.2256], ["As", 0.625, 0.375, 0.2256], ["Sb", 0.875, 0.125, 0.2256], ["As", 0.625, 0.875, 0.2256], ["Sb", 0.875, 0.625, 0.2256], ["Ga", 0.0087, 0.25, 0.1805], ["Ga", 0.2413, 0.0, 0.1805], ["Ga", 0.0087, 0.75, 0.1805], ["Ga", 0.2413, 0.5, 0.1805], ["Ga", 0.5087, 0.25, 0.1805], ["Ga", 0.7413, 0.0, 0.1805], ["Ga", 0.5087, 0.75, 0.1805], ["Ga", 0.7413, 0.5, 0.1805], ["As", 0.125, 0.125, 0.1353], ["Sb", 0.375, 0.375, 0.1353], ["As", 0.125, 0.625, 0.1353], ["Sb", 0.375, 0.875, 0.1353], ["As", 0.625, 0.125, 0.1353], ["Sb", 0.875, 0.375, 0.1353], ["As", 0.625, 0.625, 0.1353], ["Sb", 0.875, 0.875, 0.1353], ["Ga", 0.0083, 0.0043, 0.0911], ["Ga", 0.2451, 0.2459, 0.0879], ["Ga", 0.0054, 0.5049, 0.0899], ["Ga", 0.2398, 0.7491, 0.0888], ["Ga", 0.5006, 0.0125, 0.0879], ["Ga", 0.7316, 0.2532, 0.0901], ["Ga", 0.5058, 0.5049, 0.0874], ["Ga", 0.7368, 0.7482, 0.0908], ["As", 0.1215, 0.3811, 0.0457], ["Sb", 0.355, 0.1132, 0.0383], ["As", 0.1049, 0.8655, 0.0463], ["Sb", 0.3773, 0.6361, 0.0391], ["As", 0.6139, 0.3693, 0.0427], ["Sb", 0.874, 0.1312, 0.0476], ["As", 0.6266, 0.8801, 0.0483], ["Sb", 0.8599, 0.6158, 0.0444], ["Ga", 0.9899, 0.2704, 0.0027], ["Ga", 0.2364, 0.9076, 0.992], ["Ga", 0.9683, 0.758, 0.9985], ["Ga", 0.2461, 0.4898, 0.9997], ["Ga", 0.4634, 0.2714, 0.9978], ["Ga", 0.7749, 0.9754, 0.0066], ["Ga", 0.5034, 0.7883, 0.9971], ["Ga", 0.7596, 0.4599, 0.9995], ["O", 0.0119, 0.6591, 0.9573], ["Ti", 0.3759, 0.6784, 0.6328], ["O", 0.0982, 0.1211, 0.4669], ["O", 0.6079, 0.6779, 0.8773], ["Ti", 0.1158, 0.0877, 0.9268], ["O", 0.6011, 0.5207, 0.6496], ["Ti", 0.4201, 0.1827, 0.6722], ["O", 0.7538, 0.5988, 0.7254], ["O", 0.4971, 0.8003, 0.5442], ["O", 0.7302, 0.7918, 0.6544], ["O", 0.9334, 0.454, 0.7011], ["Ti", 0.9066, 0.9884, 0.616], ["O", 0.4116, 0.1952, 0.548], ["Ti", 0.4561, 0.0069, 0.7385], ["O", 0.8641, 0.2145, 0.9], ["O", 0.0434, 0.9556, 0.5229], ["Ti", 0.9054, 0.8679, 0.5218], ["Ti", 0.5724, 0.3077, 0.7257], ["O", 0.4441, 0.3472, 0.6934], ["O", 0.148, 0.1407, 0.8075], ["O", 0.8931, 0.8991, 0.4636], ["O", 0.7452, 0.8506, 0.8838], ["Ti", 0.6599, 0.6656, 0.6328], ["Ti", 0.3893, 0.3934, 0.9268], ["Ti", 0.6449, 0.5151, 0.8934], ["O", 0.1024, 0.7448, 0.8162], ["O", 0.4924, 0.6431, 0.7658], ["O", 0.4488, 0.5878, 0.5939], ["Al", 0.6229, 0.0779, 0.6185], ["Ti", 0.9783, 0.3635, 0.8006], ["Ti", 0.9358, 0.2932, 0.6141], ["Al", 0.3972, 0.9771, 0.9379], ["O", 0.4965, 0.4908, 0.908], ["Ti", 0.1944, 0.4749, 0.6121], ["Al", 0.0143, 0.6613, 0.7854], ["O", 0.8639, 0.5267, 0.5551], ["O", 0.0592, 0.1739, 0.9663], ["O", 0.3148, 0.1855, 0.6294], ["O", 0.0573, 0.9547, 0.8205], ["Ti", 0.6311, 0.1162, 0.9336], ["O", 0.3554, 0.8758, 0.4746], ["O", 0.5884, 0.9532, 0.6918], ["O", 0.8404, 0.3125, 0.5581], ["Ti", 0.2195, 0.474, 0.7953], ["Ti", 0.7906, 0.4782, 0.6881], ["O", 0.8049, 0.6902, 0.9389], ["O", 0.186, 0.5343, 0.5539], ["O", 0.43, 0.743, 0.8414], ["O", 0.6531, 0.1441, 0.5718], ["Ti", 0.8025, 0.3297, 0.9268], ["O", 0.2729, 0.7373, 0.769], ["O", 0.0094, 0.663, 0.6051], ["O", 0.1907, 0.7749, 0.9665], ["O", 0.367, 0.6138, 0.6841], ["O", 0.8349, 0.4251, 0.798], ["O", 0.6807, 0.7286, 0.8036], ["O", 0.7776, 0.8576, 0.7357], ["O", 0.3631, 0.394, 0.9853], ["Ti", 0.7374, 0.9138, 0.6836], ["Ti", 0.1157, 0.448, 0.8946], ["Ti", 0.0111, 0.8552, 0.709], ["O", 0.5482, 0.1824, 0.646], ["Ti", 0.2678, 0.7365, 0.824], ["O", 0.9068, 0.1354, 0.595], ["Ti", 0.1574, 0.3916, 0.5271], ["O", 0.5802, 0.3755, 0.7727], ["O", 0.2706, 0.3452, 0.8916], ["O", 0.9636, 0.728, 0.7396], ["O", 0.2485, 0.0128, 0.9445], ["O", 0.9685, 0.445, 0.9119], ["O", 0.8617, 0.8634, 0.9812], ["O", 0.5156, 0.013, 0.5093], ["Ti", 0.7934, 0.7171, 0.7563], ["O", 0.2731, 0.5792, 0.8296], ["O", 0.2195, 0.3113, 0.7093], ["Ti", 0.4556, 0.8958, 0.6581], ["Ti", 0.297, 0.4324, 0.6957], ["Ti", 0.9081, 0.5372, 0.6055], ["Ti", 0.4087, 0.9842, 0.8378], ["O", 0.5097, 0.1567, 0.7281], ["O", 0.8778, 0.6879, 0.8059], ["O", 0.0261, 0.309, 0.753], ["O", 0.4217, 0.8409, 0.717], ["O", 0.4408, 0.9144, 0.891], ["O", 0.4988, 0.9777, 0.7929], ["Ti", 0.0589, 0.3518, 0.7], ["O", 0.0934, 0.9517, 0.7398], ["O", 0.1236, 0.1773, 0.8825], ["O", 0.098, 0.5956, 0.887], ["O", 0.5856, 0.605, 0.4932], ["O", 0.5987, 0.5093, 0.8328], ["O", 0.0292, 0.4207, 0.5994], ["Ti", 0.059, 0.8415, 0.8616], ["O", 0.9141, 0.9318, 0.6733], ["O", 0.5217, 0.7493, 0.6459], ["O", 0.3128, 0.0421, 0.7543], ["O", 0.8821, 0.1031, 0.5114], ["O", 0.5175, 0.972, 0.6066], ["Ti", 0.493, 0.4582, 0.6173], ["O", 0.1754, 0.6943, 0.4844], ["Ti", 0.0153, 0.0931, 0.8449], ["O", 0.0663, 0.5222, 0.7834], ["O", 0.3559, 0.1258, 0.8495], ["O", 0.9401, 0.7524, 0.8776], ["O", 0.6514, 0.1089, 0.8799], ["O", 0.9422, 0.2302, 0.8266], ["O", 0.1956, 0.7926, 0.8814], ["O", 0.2402, 0.3329, 0.488], ["O", 0.4918, 0.3709, 0.4953], ["O", 0.1381, 0.1117, 0.5615], ["Ti", 0.7825, 0.1603, 0.8532], ["O", 0.1489, 0.4668, 0.6674], ["O", 0.7029, 0.3534, 0.7026], ["O", 0.8057, 0.5936, 0.6442], ["O", 0.8357, 0.3899, 0.6328], ["O", 0.7129, 0.9927, 0.9547], ["O", 0.866, 0.0394, 0.8428], ["O", 0.0304, 0.2915, 0.5246], ["O", 0.4959, 0.0731, 0.9526], ["O", 0.1077, 0.3867, 0.8405], ["O", 0.1688, 0.7883, 0.562], ["Ti", 0.9356, 0.6142, 0.9126], ["Ti", 0.2185, 0.6811, 0.9257], ["Ti", 0.3829, 0.697, 0.7331], ["O", 0.7507, 0.0262, 0.6394], ["O", 0.3276, 0.8281, 0.6343], ["Ti", 0.0342, 0.1295, 0.5188], ["O", 0.2876, 0.5079, 0.746], ["O", 0.5758, 0.7866, 0.9459], ["Ti", 0.1107, 0.6678, 0.5307], ["O", 0.3898, 0.0305, 0.6799], ["O", 0.0106, 0.2545, 0.6612], ["O", 0.3671, 0.6932, 0.9205], ["O", 0.3903, 0.8873, 0.9815], ["Al", 0.1523, 0.9471, 0.5631], ["O", 0.6748, 0.6703, 0.5787], ["O", 0.8023, 0.5807, 0.8739], ["O", 0.2945, 0.3356, 0.8054], ["O", 0.9663, 0.7336, 0.5238], ["O", 0.8603, 0.3895, 0.4737], ["O", 0.8504, 0.913, 0.5732], ["O", 0.224, 0.6333, 0.6204], ["Ti", 0.6193, 0.7139, 0.5294], ["O", 0.4793, 0.279, 0.9396], ["Ti", 0.5497, 0.6514, 0.8174], ["O", 0.0349, 0.9836, 0.8969], ["Ti", 0.7796, 0.7202, 0.8528], ["Al", 0.9145, 0.4097, 0.5248], ["O", 0.2789, 0.9169, 0.8199], ["O", 0.5512, 0.3704, 0.5772], ["O", 0.712, 0.3724, 0.8759], ["O", 0.2213, 0.3288, 0.5745], ["O", 0.71, 0.2297, 0.8106], ["Ti", 0.4514, 0.9453, 0.5526], ["O", 0.7372, 0.7985, 0.5053], ["O", 0.7162, 0.4772, 0.9445], ["O", 0.7013, 0.2416, 0.9547], ["Ti", 0.2823, 0.1775, 0.5772], ["Ti", 0.5383, 0.2764, 0.5338], ["Al", 0.4853, 0.7601, 0.8968], ["O", 0.0623, 0.9232, 0.6081], ["O", 0.6846, 0.2383, 0.5022], ["Ti", 0.7374, 0.8244, 0.937], ["Ti", 0.1177, 0.7604, 0.6199], ["O", 0.1059, 0.7867, 0.6749], ["O", 0.3361, 0.4324, 0.6334], ["O", 0.2193, 0.5142, 0.9432], ["Ti", 0.2474, 0.2417, 0.844], ["O", 0.8774, 0.3611, 0.98], ["Ti", 0.1834, 0.0055, 0.7813], ["Ti", 0.694, 0.3808, 0.8137], ["O", 0.3023, 0.9873, 0.5627], ["O", 0.0351, 0.4955, 0.5015], ["Ti", 0.7815, 0.1788, 0.5447]]}, "structure_after_r2scan": {"lattice_angstrom": [[11.814, 0.0, 0.0], [0.0, 11.814, 0.0], [0.0, 0.0, 32.732]], "sites_fractional": [["Ga", 0.0085, 0.0017, 0.4409], ["Ga", 0.2048, 0.2288, 0.4468], ["Ga", 0.9861, 0.4713, 0.4489], ["Ga", 0.2694, 0.7806, 0.4482], ["Ga", 0.4754, 0.9666, 0.457], ["Ga", 0.7553, 0.2922, 0.4511], ["Ga", 0.5237, 0.5098, 0.4565], ["Ga", 0.7807, 0.806, 0.4496], ["As", 0.1132, 0.3687, 0.402], ["Sb", 0.3772, 0.1268, 0.412], ["As", 0.1348, 0.8803, 0.402], ["Sb", 0.3786, 0.621, 0.4099], ["As", 0.6279, 0.3913, 0.4052], ["Sb", 0.862, 0.1347, 0.4071], ["As", 0.6216, 0.8803, 0.4081], ["Sb", 0.879, 0.6345, 0.4109], ["Ga", 0.0006, 0.2437, 0.3587], ["Ga", 0.2499, 0.0092, 0.3604], ["Ga", 0.0126, 0.7502, 0.3613], ["Ga", 0.242, 0.5008, 0.3621], ["Ga", 0.5096, 0.2522, 0.3632], ["Ga", 0.7364, 0.0023, 0.3613], ["Ga", 0.5101, 0.7452, 0.3626], ["Ga", 0.7488, 0.5108, 0.3613], ["As", 0.125, 0.125, 0.3158], ["Sb", 0.375, 0.375, 0.3158], ["As", 0.125, 0.625, 0.3158], ["Sb", 0.375, 0.875, 0.3158], ["As", 0.625, 0.125, 0.3158], ["Sb", 0.875, 0.375, 0.3158], ["As", 0.625, 0.625, 0.3158], ["Sb", 0.875, 0.875, 0.3158], ["Ga", 0.0087, 0.0, 0.2707], ["Ga", 0.2413, 0.25, 0.2707], ["Ga", 0.0087, 0.5, 0.2707], ["Ga", 0.2413, 0.75, 0.2707], ["Ga", 0.5087, 0.0, 0.2707], ["Ga", 0.7413, 0.25, 0.2707], ["Ga", 0.5087, 0.5, 0.2707], ["Ga", 0.7413, 0.75, 0.2707], ["As", 0.125, 0.375, 0.2256], ["Sb", 0.375, 0.125, 0.2256], ["As", 0.125, 0.875, 0.2256], ["Sb", 0.375, 0.625, 0.2256], ["As", 0.625, 0.375, 0.2256], ["Sb", 0.875, 0.125, 0.2256], ["As", 0.625, 0.875, 0.2256], ["Sb", 0.875, 0.625, 0.2256], ["Ga", 0.0087, 0.25, 0.1805], ["Ga", 0.2413, 0.0, 0.1805], ["Ga", 0.0087, 0.75, 0.1805], ["Ga", 0.2413, 0.5, 0.1805], ["Ga", 0.5087, 0.25, 0.1805], ["Ga", 0.7413, 0.0, 0.1805], ["Ga", 0.5087, 0.75, 0.1805], ["Ga", 0.7413, 0.5, 0.1805], ["As", 0.125, 0.125, 0.1353], ["Sb", 0.375, 0.375, 0.1353], ["As", 0.125, 0.625, 0.1353], ["Sb", 0.375, 0.875, 0.1353], ["As", 0.625, 0.125, 0.1353], ["Sb", 0.875, 0.375, 0.1353], ["As", 0.625, 0.625, 0.1353], ["Sb", 0.875, 0.875, 0.1353], ["Ga", 0.012, 0.0006, 0.0913], ["Ga", 0.247, 0.2431, 0.0884], ["Ga", 0.0091, 0.5009, 0.0903], ["Ga", 0.2436, 0.7459, 0.0893], ["Ga", 0.5043, 0.0086, 0.0884], ["Ga", 0.7357, 0.2491, 0.0904], ["Ga", 0.5095, 0.5014, 0.0878], ["Ga", 0.7413, 0.7435, 0.0911], ["As", 0.1258, 0.3765, 0.0455], ["Sb", 0.3584, 0.1085, 0.0385], ["As", 0.1116, 0.8617, 0.0461], ["Sb", 0.3835, 0.6336, 0.0396], ["As", 0.6192, 0.3651, 0.0428], ["Sb", 0.8777, 0.1262, 0.0477], ["As", 0.6328, 0.8763, 0.0487], ["Sb", 0.8657, 0.6114, 0.0444], ["Ga", 0.9967, 0.2616, 0.0032], ["Ga", 0.2508, 0.9055, 0.9939], ["Ga", 0.9796, 0.7501, 0.9993], ["Ga", 0.2554, 0.4854, 0.0013], ["Ga", 0.4714, 0.2662, 0.9987], ["Ga", 0.7845, 0.9657, 0.0075], ["Ga", 0.5141, 0.7809, 0.9974], ["Ga", 0.7683, 0.4534, 0.0], ["O", 0.0284, 0.6537, 0.9579], ["Ti", 0.4003, 0.6742, 0.6354], ["O", 0.097, 0.1207, 0.4702], ["O", 0.6245, 0.6715, 0.8778], ["Ti", 0.1282, 0.0803, 0.928], ["O", 0.6228, 0.5107, 0.6486], ["Ti", 0.4505, 0.1758, 0.6694], ["O", 0.777, 0.5875, 0.7264], ["O", 0.5178, 0.7916, 0.5422], ["O", 0.7646, 0.7834, 0.6478], ["O", 0.9579, 0.4454, 0.7002], ["Ti", 0.945, 0.9829, 0.6152], ["O", 0.4219, 0.1961, 0.5395], ["Ti", 0.4693, 0.0086, 0.7419], ["O", 0.8715, 0.2059, 0.8997], ["O", 0.0606, 0.9497, 0.525], ["Ti", 0.922, 0.8592, 0.523], ["Ti", 0.5952, 0.2986, 0.7269], ["O", 0.467, 0.3343, 0.6937], ["O", 0.1657, 0.1346, 0.809], ["O", 0.9077, 0.8966, 0.465], ["O", 0.7657, 0.8415, 0.8849], ["Ti", 0.6822, 0.6565, 0.6312], ["Ti", 0.3999, 0.3924, 0.9287], ["Ti", 0.658, 0.5095, 0.894], ["O", 0.1262, 0.7408, 0.8146], ["O", 0.5181, 0.6355, 0.7653], ["O", 0.4722, 0.5865, 0.5946], ["Al", 0.6572, 0.0545, 0.6255], ["Ti", 0.9973, 0.3568, 0.801], ["Ti", 0.9593, 0.2819, 0.6132], ["Al", 0.4092, 0.9707, 0.9381], ["O", 0.5115, 0.4858, 0.9087], ["Ti", 0.2177, 0.4683, 0.612], ["Al", 0.0339, 0.6565, 0.786], ["O", 0.8825, 0.5124, 0.5575], ["O", 0.0681, 0.163, 0.9676], ["O", 0.3512, 0.1776, 0.6257], ["O", 0.0761, 0.9483, 0.821], ["Ti", 0.6448, 0.1014, 0.9331], ["O", 0.361, 0.8769, 0.4746], ["O", 0.6326, 0.959, 0.6733], ["O", 0.8491, 0.2957, 0.5589], ["Ti", 0.2334, 0.4622, 0.796], ["Ti", 0.8138, 0.4675, 0.6885], ["O", 0.821, 0.6796, 0.9393], ["O", 0.2009, 0.5279, 0.5546], ["O", 0.4485, 0.7355, 0.8418], ["O", 0.6908, 0.1115, 0.5761], ["Ti", 0.8053, 0.3183, 0.9283], ["O", 0.3039, 0.7353, 0.767], ["O", 0.033, 0.6525, 0.6065], ["O", 0.2066, 0.7739, 0.9659], ["O", 0.3895, 0.6167, 0.6877], ["O", 0.8524, 0.4157, 0.7987], ["O", 0.7012, 0.7208, 0.8041], ["O", 0.7851, 0.8429, 0.7326], ["O", 0.3734, 0.3906, 0.9869], ["Ti", 0.7793, 0.8997, 0.6794], ["Ti", 0.1348, 0.4429, 0.8956], ["Ti", 0.0466, 0.8397, 0.7087], ["O", 0.5816, 0.174, 0.646], ["Ti", 0.2881, 0.7293, 0.8225], ["O", 0.9656, 0.1234, 0.5922], ["Ti", 0.167, 0.3855, 0.528], ["O", 0.5984, 0.3667, 0.7738], ["O", 0.2835, 0.3404, 0.8932], ["O", 0.9844, 0.7212, 0.7395], ["O", 0.2621, 0.0085, 0.9444], ["O", 0.99, 0.4417, 0.9135], ["O", 0.8722, 0.8551, 0.9815], ["O", 0.5356, 0.0058, 0.5073], ["Ti", 0.8111, 0.7084, 0.7566], ["O", 0.2923, 0.573, 0.827], ["O", 0.2416, 0.2895, 0.7047], ["Ti", 0.4878, 0.8948, 0.6558], ["Ti", 0.3171, 0.4141, 0.6956], ["Ti", 0.9302, 0.5256, 0.6071], ["Ti", 0.4254, 0.9801, 0.84], ["O", 0.5394, 0.1475, 0.7291], ["O", 0.8984, 0.6852, 0.806], ["O", 0.0552, 0.3057, 0.7538], ["O", 0.4715, 0.8503, 0.7194], ["O", 0.4562, 0.9055, 0.892], ["O", 0.5163, 0.9773, 0.7959], ["Ti", 0.0818, 0.3412, 0.6995], ["O", 0.121, 0.9411, 0.7406], ["O", 0.1351, 0.1716, 0.8838], ["O", 0.118, 0.5897, 0.8867], ["O", 0.6059, 0.6077, 0.4888], ["O", 0.6173, 0.5041, 0.8328], ["O", 0.0512, 0.4107, 0.6012], ["Ti", 0.0795, 0.8357, 0.8625], ["O", 0.9496, 0.9124, 0.6735], ["O", 0.5499, 0.7419, 0.6486], ["O", 0.3303, 0.0459, 0.7562], ["O", 0.8885, 0.0938, 0.5134], ["O", 0.5404, 0.9638, 0.6047], ["Ti", 0.5149, 0.454, 0.6152], ["O", 0.1877, 0.6873, 0.4829], ["Ti", 0.0324, 0.0882, 0.8452], ["O", 0.0811, 0.5164, 0.7857], ["O", 0.37, 0.1191, 0.8532], ["O", 0.962, 0.7446, 0.8779], ["O", 0.6629, 0.0914, 0.8788], ["O", 0.9622, 0.2218, 0.8258], ["O", 0.216, 0.7855, 0.8808], ["O", 0.2451, 0.3258, 0.4886], ["O", 0.4841, 0.3933, 0.4913], ["O", 0.1682, 0.1035, 0.5593], ["Ti", 0.7944, 0.1452, 0.8544], ["O", 0.1721, 0.4557, 0.6675], ["O", 0.7265, 0.3445, 0.7044], ["O", 0.8261, 0.582, 0.6449], ["O", 0.8576, 0.378, 0.633], ["O", 0.7238, 0.9815, 0.9551], ["O", 0.8845, 0.0297, 0.843], ["O", 0.0421, 0.2842, 0.5295], ["O", 0.5074, 0.0694, 0.9514], ["O", 0.1249, 0.3778, 0.8408], ["O", 0.19, 0.7783, 0.5609], ["Ti", 0.9548, 0.6063, 0.9131], ["Ti", 0.2347, 0.6762, 0.9265], ["Ti", 0.4198, 0.7071, 0.7329], ["O", 0.8033, 0.0267, 0.6403], ["O", 0.3578, 0.8227, 0.6342], ["Ti", 0.0399, 0.1197, 0.5249], ["O", 0.2938, 0.4827, 0.7454], ["O", 0.5902, 0.7757, 0.9466], ["Ti", 0.1273, 0.66, 0.5298], ["O", 0.4202, 0.0244, 0.6809], ["O", 0.0268, 0.2443, 0.6621], ["O", 0.3834, 0.6841, 0.9209], ["O", 0.4039, 0.8823, 0.9815], ["Al", 0.1793, 0.9385, 0.5619], ["O", 0.6938, 0.6562, 0.5773], ["O", 0.8219, 0.5734, 0.8739], ["O", 0.3133, 0.3267, 0.808], ["O", 0.983, 0.7245, 0.5241], ["O", 0.8685, 0.3815, 0.4751], ["O", 0.8808, 0.9018, 0.5754], ["O", 0.251, 0.6262, 0.6205], ["Ti", 0.6395, 0.7072, 0.5281], ["O", 0.4847, 0.276, 0.9404], ["Ti", 0.5692, 0.6451, 0.8181], ["O", 0.0523, 0.974, 0.8973], ["Ti", 0.8003, 0.7134, 0.8535], ["Al", 0.9244, 0.3951, 0.5261], ["O", 0.2981, 0.9104, 0.82], ["O", 0.5656, 0.3678, 0.573], ["O", 0.722, 0.366, 0.8766], ["O", 0.2422, 0.3249, 0.5754], ["O", 0.7294, 0.2213, 0.8117], ["Ti", 0.4758, 0.9378, 0.5512], ["O", 0.7558, 0.7964, 0.5064], ["O", 0.7271, 0.4683, 0.9447], ["O", 0.7057, 0.2306, 0.9554], ["Ti", 0.3047, 0.1752, 0.5742], ["Ti", 0.5352, 0.2941, 0.5259], ["Al", 0.5011, 0.7517, 0.8976], ["O", 0.0989, 0.9137, 0.609], ["O", 0.6766, 0.2424, 0.4998], ["Ti", 0.7522, 0.8125, 0.9383], ["Ti", 0.1425, 0.7507, 0.6192], ["O", 0.1426, 0.7719, 0.6752], ["O", 0.361, 0.4287, 0.6338], ["O", 0.2333, 0.5087, 0.944], ["Ti", 0.2624, 0.2354, 0.8462], ["O", 0.8841, 0.3521, 0.9794], ["Ti", 0.2008, 0.9988, 0.7834], ["Ti", 0.7122, 0.3721, 0.8152], ["O", 0.3284, 0.9764, 0.5615], ["O", 0.0459, 0.485, 0.5023], ["Ti", 0.7755, 0.174, 0.5395]]}, "definitions": "The barrier for holes is the channel's valence edge less the insulator's, and that for electrons is the insulator's conduction edge less the channel's. By our own rule, the glass's valence edge passes over one filled level for every 20 anions, which in oxides usually puts it 0.2 to 0.7 eV under the highest, and with nitrogen can put it further. Its conduction edge passes over up to as many empty levels that are spread over fewer than ten atoms.", "run_times": ["r²SCAN and HSE06 on the channel's crystal in our DFT code (8 atoms): 91 s on 16 vCPUs (AMD EPYC).", "melt, quench and vibrations of the glass with PET-MAD, 6 runs (106 atoms): 2,330 to 3,290 s each on 4 vCPUs (AMD EPYC).", "r²SCAN relaxation of the glass in our DFT code, 6 runs (106 atoms): 191 to 702 s each on 16 vCPUs (AMD EPYC, Intel Xeon).", "levels of the glass in our DFT code, once with HSE06 and twice with dielectric-dependent PBE0, 6 runs (106 atoms): 245 to 395 s each on 16 vCPUs (AMD EPYC).", "melt and quench of the insulator on the channel with PET-MAD, 10 runs (262 atoms): 680 to 1,458 s each on 16 vCPUs (AMD EPYC, Intel Xeon).", "r²SCAN relaxation of the stack in our DFT code, 10 runs (262 atoms): 291 to 994 s each on 16 vCPUs (AMD EPYC, Intel Xeon)."]}